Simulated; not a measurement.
{"formula": "FeRhPt3", "space_group": "Cmcm", "property": "magnetocrystalline anisotropy and orbital moments", "method": {"name": "r²SCAN with spin–orbit coupling, in the projected form, by second variation, summed by tetrahedra", "program": "dft", "known_error": "On 20 ferromagnetic metals in our tests, given their measured structures and orders, it had the measured easy direction for 16 and the anisotropy constant within a factor of two for 10, but another order can reverse its sign. r²SCAN has no unique form for spins that can tilt. On 60 random magnets with small cells, in the DFT code but with smearing, older PAW data and coarser k-meshes, the spin–orbit part in its multicollinear form, which we trust less, differed from the projected form's by a median of 21%, and had the other sign for 6. In the projected form, second variation came within 10% of self-consistent runs for 56 of the 58 of those that had both."}, "notes": ["The anisotropy field is 2K/M, the magnetic hardness is √(K/μ₀M²), and the bound on the energy product is for a coercivity as large as that field.", "With so heavy an element, second variation can be a third off a self-consistent result.", "The anisotropy is for 0 K, and includes the dipolar energy. We haven't tested the orbital moments against measurements.", "An element's sites are numbered as they come in the structure.", "The remaining notes are on the crystal's structure and ground state.", "r²SCAN puts the magnetic metals Cr, Fe and Co too low in energy beside many of their compounds, so one that has been made can seem unstable, most of all where that element is among its competing phases.", "The magnetic orders were compared without spin–orbit coupling, which is strong on Rh, and can change which is lowest.", "r²SCAN can give a metal moments that are too large, or that the real one lacks, and can choose the wrong order."], "structure": {"cell": {"a": 3.871, "b": 19.517, "c": 3.847}, "sites": [["Fe", "4c", 0, 0.1502, 0.25], ["Rh", "4c", 0, 0.3492, 0.25], ["Pt", "4c", 0, 0.5529, 0.25], ["Pt", "4c", 0, 0.7504, 0.25], ["Pt", "4c", 0, 0.9454, 0.25]], "relaxed_in": "r²SCAN", "starting_structure": "a calculated one from the Alexandria database"}, "values": {"anisotropy_constant_MJ_per_m3": 4.82, "anisotropy_energy_meV_per_magnetic_atom": 2.2, "easy_axis": "b", "hard_axis": "c", "direction_is_clear_of_the_k_point_error": true, "anisotropy_field_T": 14, "magnetic_hardness_parameter": 2.84, "bound_on_the_energy_product_kJ_per_m3": 150, "spin_magnetisation_T": 0.87, "orbital_moments_μB": {"spins along b": {"Fe": 0.072, "Rh": 0.058, "Pt1": 0.064, "Pt2": 0.082, "Pt3": 0.059}, "spins along a": {"Fe": 0.074, "Rh": 0.03, "Pt1": 0.06, "Pt2": 0.088, "Pt3": 0.08}}}, "ground_state": {"method": "r²SCAN", "program": "dft", "energy_above_hull_meV_per_atom": 11, "magnetic_order": "ferromagnetic"}, "notes_on_the_results": {"notes": ["Spin–orbit coupling is added to the collinear state by second variation. In r²SCAN the spin moments within atomic spheres are Fe 3.50, Rh 0.94, Pt1 0.35, Pt2 0.43, Pt3 0.37 μB. The magnetic atoms are taken to be those of Fe.", "The easiest direction is b. Spins along a cost 2.19 meV per magnetic atom more, and along c, the hardest, 3.15. The barrier between the first two is K = 4.82 MJ/m³, to within about 0.12 from the k-points and how they are summed.", "In meV per magnetic atom, the energy along a less that along b is made of +2.16 from spin–orbit coupling in second variation with smearing, +0.06 from removing the smearing and −0.04 from the dipolar fields between the atoms (without a sample's shape). Half the change in each element's spin–orbit energy is Fe −0.29, Rh −0.34, Pt +2.57. That splits what two elements cause together equally between them, and would add up to the first part if second order were exact.", "Orbital moments are means over a site's atoms, projected on orthogonalised (Löwdin) atomic orbitals, in second variation, and positive where parallel to the atom's spin.", "The dipolar part is summed over the spin density of the run without spin–orbit coupling. It leaves out each atom's field on itself, taking an atom to be all the points that lie nearest to it.", "In its projected form, r²SCAN sees the spin density only along the direction that is being tested, so a tilt of the spins away from that direction has no exchange field.", "The finest k-mesh has 12,150 points. The directions' energies are summed on it by tetrahedra, which have no smearing but converge more slowly with the k-mesh. The density, the spin and orbital moments and the elements' shares have a Gaussian smearing of 0.1 eV. The PAW data and the cutoff, of 627 eV, are the defaults of the DFT code."]}, "run_times": {"this_property": ["r²SCAN single point (10 atoms, 450 k-points, spin-polarised): 54 s on 8 vCPUs (Intel Xeon).", "NumPy and SciPy, dipolar sum over the spin density: 5 s on 8 vCPUs (Intel Xeon).", "r²SCAN single point with force-theorem magnetic anisotropy, continued from the converged state, 2 runs (10 atoms, 450 k-points, spin-polarised): 6.4 min (3,600-point k-mesh for the non-self-consistent bands) and 21 min (12,150-point k-mesh for the non-self-consistent bands) on 8 vCPUs (Intel Xeon).", "Together these used 3.8 vCPU-hours."]}}